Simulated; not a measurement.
{"material": "amorphous As₂₇Se₇₃", "family": "selector and phase-change alloys", "design": {"base": "Se", "second": "As", "second_percent": 27, "third": null, "third_percent": 0, "fourth": null, "fourth_percent": 0}, "nominal_atomic_percent": {"As": 27.0, "Se": 73.0}, "method": "One cell of this glass, which learned potentials quenched from the melt and DFT then relaxed. One cell's values scatter about the glass's. The melts were cooled under a load, which was chosen to bring six trial glasses near their measured densities. So fast a quench leaves more disorder than a real glass has, and the composition may really crystallise or unmix. VASP then calculated the cells in r²SCAN+rVV10 at one k-point, without spin. A learned potential proposes how the ions follow a strain or a field, and directions in which it slides are pinned. That can leave one cell's modulus a fifth too high. The moduli are Voigt's averages, an upper bound. Neighbours are counted within 0.4 Å of the sum of their covalent radii but not across four-membered rings, and their means are over the atoms. The mean bond length averages each kind of bond's median. The formation energy is from the elements' crystals and molecules, with no correction. The electrons' responses are plain r²SCAN's. The spectrum is of independent electrons on a finer mesh, with the empty bands raised by HSE06's shift. Tauc's line is fitted where α is 100,000 to 400,000 per cm. The index is at 1550 nm, from that spectrum alone. The index leaves out the defects' absorption, below the Tauc gap or under 0.25 eV in r²SCAN. A nearly gapless cell's index can be a fifth from the others'.", "check_against_measurements": {"summary": "Against measurements on chalcogenide films and glasses, this method's mean error, and its root-mean-square error in a change, were: density 3% low and 4% (32 cases, and 1 with no value); Young's modulus 14% low and 20% (32 cases); index 7% high and 11% (18 cases); dielectric constant κ 4% high and 24% (8 cases, and 2 with no value); Tauc gap 22% low and 29% (27 cases). Over amorphous materials of all sorts, they were 1% high and 2% for 50 bond lengths, and 1% high and 13% for 53 coordination numbers. Between like materials the Tauc gap did no better than predicting no change. There were too few cases to judge dielectric constant κ. No formation energy or thermal conductivity was compared.", "properties": {"density": {"bar": "met", "least_change_taken_as_resolved": "10%"}, "Young's modulus": {"bar": "missed, with an error in a change of 20%, against a bar of 13% and 44% for predicting no change", "least_change_taken_as_resolved": "22%"}, "refractive index": {"bar": "missed, with an error in a change of 11%, against a bar of 3.5% and 22% for predicting no change", "least_change_taken_as_resolved": "13%"}, "mean bond length": {"bar": "missed, with an error in a change of 2.7% among films, against a bar of 2% and 22% for predicting no change", "least_change_taken_as_resolved": "4%"}, "mean coordination number": {"bar": "missed, with an error in a change of 13% (15% among films), against a bar of 10% and 69% for predicting no change", "least_change_taken_as_resolved": "17%"}}, "failed": {"Tauc gap, between like materials": "an error in a change of 29%, against a bar of 9% and 24% for predicting no change"}}, "atoms_in_the_cell": {"As": 28, "Se": 75}, "density_g_per_cm3": 4.444, "youngs_modulus_gpa": 16.747, "mean_coordination": 2.272, "mean_bond_length_angstrom": 2.41, "formation_energy_ev_per_atom": 0.004, "refractive_index": 2.819, "tauc_gap_ev": 1.594, "bulk_modulus_gpa": 12.378, "shear_modulus_gpa": 6.57, "hse06_gap_between_levels_at_gamma_ev": 0.409, "failures": ["It gave no response to a field. Its gap in r²SCAN is under 0.25 eV, which is too narrow for a finite field."], "structure_from_the_learned_potential": {"cubic_cell_side_angstrom": 14.451, "positions_angstrom": {"As": [[8.605, 3.656, 1.295], [10.88, 3.772, 5.727], [12.189, 0.748, 12.726], [12.076, 10.603, 7.774], [2.417, 6.288, 9.102], [3.542, 8.822, 5.781], [6.808, 9.423, 12.662], [8.322, 9.506, 7.955], [0.938, 11.766, 13.122], [3.73, 12.778, 2.936], [3.669, 5.805, 2.618], [7.456, 12.479, 9.745], [14.285, 8.975, 10.152], [1.016, 11.035, 6.691], [12.567, 7.095, 12.592], [1.29, 0.821, 12.342], [7.178, 5.142, 4.001], [2.043, 9.02, 1.112], [13.872, 2.057, 2.332], [11.259, 4.173, 13.288], [5.517, 2.906, 10.954], [7.891, 9.291, 1.802], [8.712, 11.101, 4.643], [8.626, 1.818, 10.432], [9.731, 12.428, 13.357], [11.978, 13.372, 1.782], [6.581, 0.525, 2.948], [5.533, 7.983, 9.002]], "Se": [[2.212, 10.465, 4.551], [0.875, 5.186, 1.09], [7.27, 2.159, 6.078], [8.062, 5.88, 0.548], [2.666, 1.491, 3.094], [6.991, 12.516, 7.366], [9.237, 2.918, 13.499], [2.454, 14.2, 8.903], [4.196, 10.051, 0.864], [10.322, 6.099, 5.572], [11.463, 7.727, 0.23], [14.293, 3.236, 0.269], [13.853, 6.243, 2.595], [1.585, 8.276, 13.308], [13.264, 8.267, 1.601], [12.812, 11.704, 3.365], [13.641, 7.436, 8.308], [1.94, 13.883, 4.144], [2.45, 1.582, 10.352], [9.95, 9.5, 6.19], [5.918, 4.555, 12.737], [12.12, 2.828, 11.478], [13.335, 13.119, 5.143], [10.847, 3.712, 8.126], [11.404, 1.966, 2.399], [10.516, 6.023, 11.913], [12.27, 9.178, 11.434], [5.597, 6.891, 3.549], [8.97, 0.566, 8.325], [6.708, 0.85, 11.497], [8.484, 1.014, 4.393], [1.177, 5.261, 10.858], [9.211, 10.775, 9.799], [14.044, 11.196, 9.3], [5.668, 3.447, 4.94], [3.909, 4.247, 13.912], [5.361, 11.411, 10.215], [13.858, 14.198, 11.315], [2.408, 10.134, 12.154], [13.555, 9.622, 6.139], [5.462, 13.537, 4.466], [8.889, 14.239, 0.263], [0.087, 3.731, 7.131], [1.122, 11.234, 1.077], [13.472, 5.662, 9.869], [11.18, 1.397, 8.171], [9.909, 10.3, 2.689], [14.102, 14.419, 1.17], [3.651, 0.23, 1.356], [2.694, 13.333, 12.672], [13.214, 4.463, 5.348], [10.766, 4.234, 2.231], [9.12, 7.371, 8.804], [3.946, 4.538, 8.437], [4.896, 11.426, 7.586], [8.033, 5.981, 6.102], [11.683, 12.803, 6.803], [2.632, 5.115, 4.692], [6.785, 9.853, 4.334], [6.248, 11.716, 12.673], [4.529, 3.695, 1.69], [5.044, 6.267, 7.287], [1.858, 7.35, 4.775], [8.872, 9.312, 13.866], [7.282, 3.642, 9.522], [7.335, 7.045, 10.288], [8.893, 7.143, 2.372], [3.942, 7.335, 10.668], [1.275, 1.893, 6.24], [11.96, 11.897, 14.37], [10.463, 13.925, 11.575], [5.468, 8.285, 0.022], [0.528, 0.178, 7.653], [7.627, 13.068, 1.913], [2.47, 9.489, 7.876]]}}, "structure_relaxed_by_dft": {"cubic_cell_side_angstrom": 14.417, "positions_angstrom": {"As": [[8.594, 3.508, 1.321], [10.892, 3.815, 5.985], [12.046, 0.679, 12.785], [12.061, 10.496, 7.582], [2.471, 6.157, 9.062], [3.524, 8.685, 5.794], [6.595, 9.331, 12.683], [8.351, 9.528, 7.796], [1.104, 11.669, 12.915], [3.69, 12.856, 2.95], [3.613, 5.73, 2.628], [7.497, 12.454, 9.646], [14.194, 9.036, 10.12], [1.073, 11.013, 6.588], [12.412, 7.176, 12.486], [1.191, 0.85, 12.355], [7.155, 4.998, 4.016], [1.912, 9.067, 1.148], [13.861, 1.922, 2.53], [11.176, 4.264, 13.263], [5.563, 2.902, 10.9], [7.939, 9.168, 1.816], [8.776, 11.176, 4.483], [8.702, 1.83, 10.402], [9.606, 12.39, 13.398], [11.917, 13.328, 1.745], [6.594, 0.512, 3.041], [5.516, 7.92, 8.852]], "Se": [[2.353, 10.399, 4.52], [0.662, 5.222, 1.331], [7.311, 2.171, 6.175], [8.198, 5.778, 0.546], [2.577, 1.592, 2.912], [7.067, 12.68, 7.258], [9.263, 2.842, 13.485], [2.429, 14.337, 8.932], [4.189, 9.936, 1.079], [10.29, 6.121, 5.7], [11.301, 7.809, 0.148], [13.967, 3.308, 0.572], [13.607, 6.487, 2.667], [1.607, 8.281, 13.279], [13.155, 8.423, 1.441], [12.826, 11.671, 3.291], [13.665, 7.443, 8.285], [1.813, 13.955, 4.011], [2.252, 1.761, 10.361], [9.909, 9.439, 5.955], [5.939, 4.526, 12.717], [12.223, 2.793, 11.623], [13.21, 13.133, 5.091], [10.951, 3.677, 8.377], [11.404, 1.932, 3.047], [10.457, 5.962, 11.705], [12.092, 9.213, 11.27], [5.613, 6.78, 3.454], [9.081, 0.568, 8.282], [6.789, 0.838, 11.447], [8.484, 0.877, 4.543], [1.201, 5.391, 10.931], [9.354, 10.87, 9.53], [13.983, 11.208, 9.126], [5.651, 3.308, 4.965], [3.87, 4.343, 13.798], [5.449, 11.185, 9.91], [13.74, 14.106, 11.392], [2.675, 10.022, 12.159], [13.598, 9.62, 5.933], [5.291, 13.676, 4.592], [8.891, 14.172, 0.449], [0.146, 3.751, 7.202], [1.171, 11.319, 0.972], [13.499, 5.66, 9.816], [11.323, 1.354, 8.248], [9.965, 10.269, 2.572], [13.982, 0.002, 1.063], [3.751, 0.28, 1.324], [2.706, 13.378, 12.463], [13.2, 4.649, 5.554], [10.717, 4.063, 2.357], [9.125, 7.418, 8.723], [4.004, 4.377, 8.449], [5.038, 11.446, 7.413], [7.96, 5.951, 6.109], [11.519, 12.72, 6.679], [2.677, 4.977, 4.738], [6.801, 9.943, 4.057], [6.186, 11.614, 12.602], [4.414, 3.652, 1.601], [4.993, 6.117, 7.224], [1.789, 7.131, 4.962], [8.743, 9.036, 13.571], [7.362, 3.684, 9.529], [7.343, 7.192, 10.241], [8.953, 7.035, 2.409], [3.98, 7.312, 10.574], [1.219, 1.9, 6.142], [11.905, 11.89, 14.257], [10.306, 13.829, 11.564], [5.439, 8.206, 0.218], [0.534, 0.198, 7.604], [7.574, 12.941, 2.032], [2.483, 9.49, 7.86]]}}, "run_times": ["melt and quench on a learned NEP in LAMMPS, and an anneal on PET-MAD-S 1.6, 6 runs (97 to 103 atoms): 1,077 to 1,174 s each on 4 vCPUs (AMD EPYC).", "r²SCAN+rVV10 relaxation in VASP, 6 runs (97 to 103 atoms): 555 to 2,045 s each on 16 vCPUs (AMD EPYC).", "r²SCAN response to a field in VASP, 2 runs (97 atoms): 2,065 to 2,192 s each on 16 vCPUs (AMD EPYC).", "r²SCAN+rVV10 force constants in VASP, 2 runs (97 atoms): 544 to 686 s each on 16 vCPUs (AMD EPYC).", "r²SCAN+rVV10 elastic constants in VASP, 6 runs (97 to 103 atoms): 584 to 1,837 s each on 16 vCPUs (AMD EPYC, Intel Xeon).", "HSE06 levels in VASP, 4 runs (97 to 103 atoms): 159 to 267 s each on 16 vCPUs (AMD EPYC).", "r²SCAN optical spectrum in VASP, 4 runs (97 to 103 atoms): 513 to 1,028 s each on 16 vCPUs (AMD EPYC).", "r²SCAN response to a field in VASP, with no result, 2 runs: 96 to 119 s each on 16 vCPUs (AMD EPYC)."]}